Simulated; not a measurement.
{"conductor": "CoSi2 (fluorite)", "space_group": "Fm-3m (225)", "shape": "a free-standing (111) film with both faces ending in Si that, as cut, lies 0.77 Å above the next layer, of Co", "atoms_in_the_bare_cut's_repeat": "Co6Si12", "cover_on_the_upper_face": "O", "nominal_thickness_nm_at_r²SCAN's_lattice": 1.84, "series": ["The (111) films of CoSi2 (fluorite) with both faces ending in Si that, as cut, lies 0.77 Å above the next layer, of Co, with O on the upper face", "Covers on the 1.84 nm (111) film of CoSi2 (fluorite) with both faces ending in Si that, as cut, lies 0.77 Å above the next layer, of Co"], "about": "The ballistic conductance counts the channels that are open along the current, with the atoms at rest. It's the most that this perfect periodic structure could pass, with ideal contacts, and isn't a resistivity: a real line conducts far less once it's longer than a mean free path, and roughness can scatter its surface's states most.", "method": "Plane-wave PAW DFT in VASP, in r²SCAN, PBEsol and RPBE, at 450 eV, with the datasets O, Si and Co, about 13 Å of vacuum and no dipole correction. The structure is r²SCAN's, and in PBEsol and RPBE it's scaled evenly to that method's own bulk volume, without being relaxed again. The self-consistent run, which gives the work function, has a Gaussian smearing of 0.06 eV, and k-points that span 60 Å or more. In its fixed potential we took the bands and their slopes at 157 k-points in r²SCAN. Our own script then continued each level linearly across its cell of that mesh, found the chemical potential at 300 K, and averaged the number of open channels over the electrons' energies. The bulk's values are calculated likewise, along the same direction. The nominal thickness is that of a layer that holds the conductor's atoms at the bulk's mean volume for an atom. The adsorption energy is over the bare film and half of a molecule of O2, at 0 K and with no zero-point energy, so a negative one binds. 1 fΩ m² is 10⁻¹⁵ Ω m², and one quantum is 77.5 µS.", "structure_found_by": "It's a flat cut through the crystal. It keeps r²SCAN's bulk lattice along its plane, in the shortest repeat. PBEsol relaxed all its atoms, both as cut and from a shaken start with no symmetry. The shaken one ended no lower, to within 7 meV, so r²SCAN then relaxed the other. Longer repeats and other packings weren't searched, so it needn't be the lowest form, and a real film might reconstruct or break up. One O atom in each repeat was then set on the upper face at 6 places in turn, and the whole film was shaken and relaxed in PBEsol. Those ended up to 0.00 eV apart, and r²SCAN relaxed the lowest, in any symmetry that it nearly had and that cost it no energy. Other coverages, other orders and starts beneath the face weren't tried. The cover has one atom in each repeat of the bare film, or 8.2 per nm². It's perfectly ordered, so it changes the bands but scatters nothing. Its atoms lie 3.8 Å apart, in rows that are 3.3 Å apart and run at 0° to [10-1] and 90° to [1-21]. r²SCAN's relaxation has 0.1 eV of smearing, and k-points that span 40 Å or more. With those it also tried a start with parallel moments and one with mixed signs. No moment of 0.1 μB stayed that lowers the cell by 3 meV, so the final runs start with no spin.", "tests": "Our sums gave free electrons' exact conductance within 1% in one, two and three dimensions, but they can miscount at a node or a small gap, usually upwards, unless the mesh there is very fine. Several metals' bulk conductances are within about 1% of those that a second code, our DFT code, gave by another method, and CoSi's and CuAl2's within 3%. A finer mesh moved most tested bulks' by at most about 1%. In seven films, of Cu, Ru, Mo, NiAl, MoP, CoSi and NbAs, a cutoff of 600 eV, 5 Å more vacuum, denser k-points or a finer mesh for the bands moved r²SCAN's conductance by at most 1.1%, its excess energy by 0.4% and its work function by 0.03 eV (0.7%). ", "lab_check": "The conductance hasn't been checked against measurements. The work functions missed our check, on 24 clean faces of ten elements, in films of 1.5 nm or more, against Derry, Kern and Worth's recommended values (as arXiv:1902.07811 quotes them). On average r²SCAN's were 0.28 eV (5.9%) off, PBEsol's 0.20 eV (4.2%) and RPBE's 0.41 eV (8.7%), mostly too low, where our mark was 5%. Their changes between faces were 38 to 43% off, against a mark of 35%, though about 89% had the right sign.", "results": {"r²SCAN": {"ballistic_conductance_along": {"[10-1]": {"in_quanta_of_2e2_over_h_per_nm_of_width": 17.2, "per_area_of_the_cross_section_per_fOhm_m2": 0.724, "the_bulk's_per_fOhm_m2": 0.799, "over_the_bulk's": 0.906, "over_the_bare_film's": 0.885, "quanta_with_the_chemical_potential_shifted_by_eV": {"-0.2": 17.8, "-0.1": 17.0, "+0.1": 16.6, "+0.2": 15.3}, "conductivity_over_the_bulk's_if_all_states_had_one_lifetime": 0.651}, "[1-21]": {"in_quanta_of_2e2_over_h_per_nm_of_width": 17.9, "per_area_of_the_cross_section_per_fOhm_m2": 0.755, "the_bulk's_per_fOhm_m2": 0.812, "over_the_bulk's": 0.93, "over_the_bare_film's": 0.928, "quanta_with_the_chemical_potential_shifted_by_eV": {"-0.2": 18.6, "-0.1": 17.7, "+0.1": 17.2, "+0.2": 15.9}, "conductivity_over_the_bulk's_if_all_states_had_one_lifetime": 0.709}}, "density_of_states_at_the_chemical_potential_per_eV_and_atom_of_the_conductor": 0.416, "the_bulk's_density_of_states": 0.32, "mean_of_the_two_faces'_work_functions_eV": 6.18, "adsorption_energy_eV_per_atom": -2.57}, "PBEsol": {"lengths_scaled_by": 0.9999, "ballistic_conductance_along": {"[10-1]": {"in_quanta_of_2e2_over_h_per_nm_of_width": 16.7, "per_area_of_the_cross_section_per_fOhm_m2": 0.704, "the_bulk's_per_fOhm_m2": 0.804, "over_the_bulk's": 0.875, "over_the_bare_film's": 0.866, "quanta_with_the_chemical_potential_shifted_by_eV": {"-0.2": 17.9, "-0.1": 16.9, "+0.1": 16.3, "+0.2": 15.0}, "conductivity_over_the_bulk's_if_all_states_had_one_lifetime": 0.612}, "[1-21]": {"in_quanta_of_2e2_over_h_per_nm_of_width": 17.5, "per_area_of_the_cross_section_per_fOhm_m2": 0.737, "the_bulk's_per_fOhm_m2": 0.819, "over_the_bulk's": 0.9, "over_the_bare_film's": 0.908, "quanta_with_the_chemical_potential_shifted_by_eV": {"-0.2": 18.6, "-0.1": 17.8, "+0.1": 16.9, "+0.2": 15.7}, "conductivity_over_the_bulk's_if_all_states_had_one_lifetime": 0.672}}, "density_of_states_at_the_chemical_potential_per_eV_and_atom_of_the_conductor": 0.442, "the_bulk's_density_of_states": 0.337, "mean_of_the_two_faces'_work_functions_eV": 6.03, "adsorption_energy_eV_per_atom": -2.54}, "RPBE": {"lengths_scaled_by": 1.0134, "ballistic_conductance_along": {"[10-1]": {"in_quanta_of_2e2_over_h_per_nm_of_width": 16.6, "per_area_of_the_cross_section_per_fOhm_m2": 0.691, "the_bulk's_per_fOhm_m2": 0.783, "over_the_bulk's": 0.882, "over_the_bare_film's": 0.868, "quanta_with_the_chemical_potential_shifted_by_eV": {"-0.2": 17.8, "-0.1": 16.7, "+0.1": 16.2, "+0.2": 14.8}, "conductivity_over_the_bulk's_if_all_states_had_one_lifetime": 0.62}, "[1-21]": {"in_quanta_of_2e2_over_h_per_nm_of_width": 17.4, "per_area_of_the_cross_section_per_fOhm_m2": 0.722, "the_bulk's_per_fOhm_m2": 0.798, "over_the_bulk's": 0.905, "over_the_bare_film's": 0.908, "quanta_with_the_chemical_potential_shifted_by_eV": {"-0.2": 18.4, "-0.1": 17.5, "+0.1": 16.8, "+0.2": 15.5}, "conductivity_over_the_bulk's_if_all_states_had_one_lifetime": 0.681}}, "density_of_states_at_the_chemical_potential_per_eV_and_atom_of_the_conductor": 0.459, "the_bulk's_density_of_states": 0.354, "mean_of_the_two_faces'_work_functions_eV": 5.91, "adsorption_energy_eV_per_atom": -2.22}}, "agreement_on_the_conductance_per_area": {"[10-1]": {"range_across_methods_as_percent_of_their_mean": 5, "it_is": "below the bulk's in every method"}, "[1-21]": {"range_across_methods_as_percent_of_their_mean": 4, "it_is": "below the bulk's in every method"}}, "inside_the_film": {"about": "In r²SCAN. The shares of the conductance along [10-1] weigh each state by its projections on the atoms' spheres, which favour d orbitals.", "layers": 18, "spacings_of_the_top_layers_in_the_bulk_and_here_A": [[0.767, 0.754], [0.767, 0.825], [1.534, 1.47]], "the_cover": {"atoms_per_nm2": 8.2, "height_over_the_conductor's_highest_atom_A": 1.01, "bonds_within_1.25_times_its_shortest_A": {"Si": [1.6]}, "percent_of_the_conductance": 2.7}, "percent_of_the_conductance_by_layer_from_the_top": [["Si", 1.6], ["Co", 12.6], ["Si", 1.8], ["Si", 1.4], ["Co", 10.9], ["Si", 1.5], ["Si", 1.6], ["Co", 12.1], ["Si", 1.6], ["Si", 1.4], ["Co", 12.2], ["Si", 1.7], ["Si", 1.7], ["Co", 12.5], ["Si", 1.7], ["Si", 2.1], ["Co", 15.9], ["Si", 3.1]]}, "structure_in_r²SCAN": {"repeat_A": [[3.757, 0.0, 0.0], [1.8785, 3.2536, 0.0]], "currents'_directions": {"[10-1]": [1.0, 0.0, 0.0], "[1-21]": [0.0, -1.0, 0.0]}, "atoms_A": [["Si", 1.839, 1.063, 7.66], ["Co", -0.04, -0.021, 8.313], ["Si", 3.717, 2.147, 9.076], ["Si", -0.041, -0.022, 10.6], ["Co", 3.716, 2.147, 11.379], ["Si", 1.837, 1.062, 12.134], ["Si", 3.714, 2.146, 13.682], ["Co", 1.834, 1.06, 14.437], ["Si", -0.044, -0.024, 15.199], ["Si", 1.831, 1.059, 16.739], ["Co", -0.048, -0.026, 17.499], ["Si", 3.707, 2.142, 18.264], ["Si", -0.064, -0.035, 19.805], ["Co", 3.691, 2.133, 20.564], ["Si", 1.803, 1.042, 21.37], ["Si", 3.621, 2.092, 22.84], ["Co", 1.814, 1.049, 23.665], ["Si", -0.096, -0.054, 24.418], ["O", 0.976, 0.565, 25.43]]}, "run_times": ["r²SCAN relaxation of a bulk crystal, in VASP, 2 runs (3 atoms): 20 to 49 s each on 16 vCPUs (AMD EPYC).", "r²SCAN bands of a bulk crystal, in VASP (3 atoms): 301 s on 32 vCPUs (AMD EPYC).", "PBEsol relaxation of a bulk crystal, in VASP, 2 runs (3 atoms): 12 to 26 s each on 16 vCPUs (AMD EPYC).", "PBEsol bands of a bulk crystal, in VASP (3 atoms): 138 s on 32 vCPUs (AMD EPYC).", "RPBE relaxation of a bulk crystal, in VASP, 2 runs (3 atoms): 9 to 20 s each on 16 vCPUs (AMD EPYC).", "RPBE bands of a bulk crystal, in VASP (3 atoms): 169 s on 32 vCPUs (AMD EPYC).", "PBEsol relaxation of a film, in VASP, 9 runs (18 to 19 atoms): 129 to 3,733 s each on 16 vCPUs (AMD EPYC, Intel Xeon).", "r²SCAN relaxation of a film, in VASP, 2 runs (18 to 19 atoms): 659 to 4,508 s each on 16 vCPUs (AMD EPYC).", "r²SCAN single point of a film, in VASP, 5 runs (18 to 19 atoms): 279 to 3,511 s each on 16 vCPUs (AMD EPYC, Intel Xeon).", "r²SCAN bands of a film, in VASP, 2 runs (18 to 19 atoms): 741 to 4,618 s each on 16 vCPUs (AMD EPYC).", "r²SCAN single point of a bulk crystal, in VASP (3 atoms): 129 s on 16 vCPUs (AMD EPYC).", "PBEsol bands of a film, in VASP, 2 runs (18 to 19 atoms): 337 to 1,922 s each on 16 vCPUs (AMD EPYC).", "PBEsol single point of a bulk crystal, in VASP (3 atoms): 29 s on 16 vCPUs (AMD EPYC).", "RPBE bands of a film, in VASP, 2 runs (18 to 19 atoms): 440 to 945 s each on 16 vCPUs (AMD EPYC, Intel Xeon).", "RPBE single point of a bulk crystal, in VASP (3 atoms): 45 s on 16 vCPUs (AMD EPYC).", "PBEsol relaxation of a film, in VASP, which ended unfinished, 2 runs (19 atoms): 3,322 to 3,683 s each on 16 vCPUs (AMD EPYC).", "r²SCAN relaxation of a molecule, in VASP, 2 runs (2 atoms): 24 to 63 s each on 16 vCPUs (AMD EPYC).", "r²SCAN single point of a molecule, in VASP (2 atoms): 34 s on 16 vCPUs (AMD EPYC).", "PBEsol single point of a film, in VASP (18 atoms): 159 s on 16 vCPUs (AMD EPYC).", "PBEsol relaxation of a molecule, in VASP, 2 runs (2 atoms): 14 to 30 s each on 16 vCPUs (AMD EPYC).", "PBEsol single point of a molecule, in VASP (2 atoms): 14 s on 16 vCPUs (AMD EPYC).", "RPBE single point of a film, in VASP (18 atoms): 190 s on 16 vCPUs (AMD EPYC).", "RPBE relaxation of a molecule, in VASP, 2 runs (2 atoms): 17 to 28 s each on 16 vCPUs (AMD EPYC).", "RPBE single point of a molecule, in VASP (2 atoms): 13 s on 16 vCPUs (AMD EPYC)."]}